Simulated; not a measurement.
{"film": "amorphous In–Ga–Zn oxide (In:Ga:Zn = 1:2:1)", "defect": "one added H", "method": "Plane-wave PAW DFT in VASP 6.6.1, with the potentials In_d, Ga_d_GW, Zn, O and H, at 450 eV, in a periodic amorphous cell of about 72 metal atoms, made self-consistent at the one k-point (¼, ¼, ¼). Each run begins with a rough one in PBEsol, which in a charged cell gives a BRMIX warning, as it starts from neutral atoms. Every run is a single point at a structure that r²SCAN relaxed in our DFT code, in a cell that a learned potential had quenched. A defect's structure is a minimum from a search about one site. It needn't be the lowest there, nor its charge the stable one. The cell has one defect for about 100 O, and a uniform background cancels any charge. Its O are matched to the perfect film's by the least movement, which also names any vacant site, and a distance from the defect is from the nearest of that site and its H. r²SCAN and LAK are meta-GGAs, and HSE06 is a screened hybrid. A quadrupole coupling, as NMR sees it, is C_Q = eQV_zz/h, where V_zz is the largest principal value in size of the electric field gradient at the nucleus, with the atoms at rest and no spin. η is that tensor's asymmetry, from 0 to 1, and near 1 the sign of C_Q means little. Q is 2.85783 for ²H, −25.58 for ¹⁷O, 772 for ¹¹⁵In, 107 for ⁷¹Ga and 122 for ⁶⁷Zn, in mb (Pyykkö, Mol. Phys. 116, 1328, 2018), the last good to 8%. The cores are frozen, so their polarisation is left out. The atoms described are any H, any hydroxyl's O, the nearest metal to any H on metal and, where electrons are trapped, the nearby metal or pair of metals whose spheres gain most s electrons in r²SCAN. Beside an H, those must also match the metals that hold the electrons in our DFT code. If that leaves no O or no metal, the most changed one is added, which is that within 4 Å whose 1s level the defect moves most, up or down. In, Ga and Zn count as bonded to O within 2.65, 2.35 and 2.5 Å, and to H within 2.45, 2.2 and 2.25, and H to O within 1.3.", "film's_making": "The film is modelled by 8 cubic, periodic and stoichiometric cells of 171 atoms, with no surface and no hydrogen of their own. A learned potential cooled each from a melt, at 10 K/ps from 1,900 to 700 K, at no pressure. r²SCAN relaxed the cells to zero pressure, though a cube keeps a shear stress of about 1 GPa, and aged them: it put a vacancy (neutral, and +2) or a proton at each O, or a hydride beside each metal atom, relaxed, undid that and relaxed again, and kept any form that was over 0.04 eV lower with no O–O or metal–metal bond. A wider search can still find lower ones. A sputtered or ALD film isn't made so, and its structure may differ.", "known_errors": "Against PySCF's r²SCAN with all electrons in 11 small molecules, the gradients at In, Ga and Zn were on average 10 to 12% too small with the usual potentials, and 2 to 4% with semicore ones, which free the next s and p shells. With either they were about 4% too small at O, and 3% too large at H. In four cells of amorphous InGaZnO₄, semicore potentials raised In's by 10%, Ga's by 9% and Zn's by 4%. No value here is corrected for that. In five defects' cells with the usual potentials, a cutoff of 600 eV or four k-points moved an element's in r²SCAN by under 1% on average. No larger cell was tried, and no second code has repeated a film.", "lab_check": "Against seven measured couplings of Zn, Ga and O in crystalline oxides and hydroxides, r²SCAN's median miss was 20%, which misses our bar of 15%, LAK's 20% and HSE06's 18%. r²SCAN's were 20 to 26% too small at three Ga, 43% at the one Zn, and up to 17% too large at three O. With semicore potentials, which we tried afterwards, its median miss was 18%. We found none at In or H, or in a film.", "series": "Quadrupole couplings: added H atoms in amorphous In–Ga–Zn oxide (In:Ga:Zn = 1:2:1)", "cell": {"name": "cell 3, site 150", "atoms_with_no_defect": "In18 Ga36 Zn18 O99", "side_Å": 12.83, "film's_density_g/cm³": 5.66}, "charge": "−1", "hydrogen_is": "a hydroxyl", "atoms_within_4_Å_of_the_defect_or_described_below,_by_their_numbers_in_this_cell,_xyz_in_Å": "H 171: 0.00 0.00 0.00; O 148: 0.58 -0.02 0.78; O 153: -1.44 0.25 -1.09; Ga 53: -1.86 1.69 0.09; Ga 21: 0.41 1.27 2.21; Zn 71: 1.34 1.67 -1.56; In 1: 2.77 0.24 0.03; O 100: -1.40 1.58 1.86; Ga 33: -2.61 -1.06 -0.36; O 150: -0.32 2.73 -0.78; O 163: -2.03 -2.25 0.88; O 124: -0.34 -2.67 -1.73; Zn 67: -0.41 -3.22 0.23; O 102: 1.54 -0.01 3.04; O 167: 0.61 1.04 -3.26; O 155: 0.33 -2.79 2.07; In 9: -1.41 0.42 -3.20; O 88: -3.47 0.34 0.48; Ga 35: 1.76 -1.78 2.55; O 95: 1.08 2.97 1.79; O 109: 3.03 -1.60 1.24; In 12: -1.36 -2.13 3.03", "about_this_form": ["In r²SCAN this form's highest filled level lies over the conduction edge or within 0.3 eV of it, so in a larger cell the band may take its electrons.", "Its H is bonded as at charge +1, and metals nearby trap the two further electrons. Except in Ga-rich films with no In, such forms nearly always lie over their site's form at +1 in HSE06, even with the Fermi level at the conduction edge."], "nuclei": [{"nucleus": "²H of atom 171", "is": "a hydroxyl's H", "neighbours_(and_how_many_O_each_metal_has)": "nearest O at 0.975 and 1.82 Å; its O has Ga at 1.93 Å (5 O), In at 2.33 Å (4 O)", "C_Q_MHz": {"r²SCAN": 0.254, "LAK": 0.253, "HSE06": 0.256}, "η": {"r²SCAN": 0.04, "LAK": 0.04, "HSE06": 0.04}}, {"nucleus": "¹⁷O of atom 148", "is": "a hydroxyl's O", "neighbours_(and_how_many_O_each_metal_has)": "Ga at 1.93 Å (5 O), In at 2.33 Å (4 O); H at 0.975 Å", "from_the_defect_Å": 0.98, "in_the_perfect_film": "Ga at 1.87 Å (4 O), Zn at 1.93 Å (4 O), In at 2.03 Å (5 O)", "moved_from_there_Å": 1.15, "in_the_perfect_film_in_r²SCAN": {"C_Q_MHz": 4.64, "η": 0.77}, "C_Q_MHz": {"r²SCAN": -6.08, "LAK": -6.29, "HSE06": -6.32}, "η": {"r²SCAN": 0.49, "LAK": 0.47, "HSE06": 0.54}}, {"nucleus": "¹¹⁵In of atom 1", "is": "a metal with a share of the trapped electrons", "neighbours": "O at 2.14, 2.21, 2.33 and 2.42 Å; nearest metal Zn at 2.57 Å", "from_the_defect_Å": 2.78, "in_the_perfect_film": "O at 2.03, 2.06, 2.13, 2.13 and 2.24 Å; nearest metal Ga at 3.05 Å", "moved_from_there_Å": 0.54, "s_electrons_gained_in_r²SCAN": 0.19, "in_the_perfect_film_in_r²SCAN": {"C_Q_MHz": 191, "η": 0.29}, "C_Q_MHz": {"r²SCAN": -334, "LAK": -350, "HSE06": -362}, "η": {"r²SCAN": 0.41, "LAK": 0.4, "HSE06": 0.4}}, {"nucleus": "⁶⁷Zn of atom 71", "is": "a metal with a share of the trapped electrons", "neighbours": "O at 1.94, 1.96 and 2.12 Å; nearest metal In at 2.57 Å", "from_the_defect_Å": 2.65, "in_the_perfect_film": "O at 1.93, 1.94, 1.95 and 2.03 Å; nearest metal Ga at 3.10 Å", "moved_from_there_Å": 0.25, "s_electrons_gained_in_r²SCAN": 0.06, "in_the_perfect_film_in_r²SCAN": {"C_Q_MHz": 18.4, "η": 0.43}, "C_Q_MHz": {"r²SCAN": -14.7, "LAK": -14.3, "HSE06": 14.6}, "η": {"r²SCAN": 0.76, "LAK": 0.9, "HSE06": 0.98}}], "other_atoms_within_4_Å": {"columns": "the atom (and its neighbours), its distance from the defect in Å, C_Q in MHz in the perfect film in r²SCAN, the same here in r²SCAN, LAK and HSE06, and η here in r²SCAN", "rows": ["O 153 (InGa2) 1.82 4.97 4.00 3.79 4.19 0.54", "Ga 53 (5 O) 2.51 18.0 19.0 19.2 19.6 0.11", "Ga 21 (5 O, was 4 O) 2.58 12.5 16.2 16.4 16.7 0.94", "O 100 (InGa2) 2.81 5.52 5.34 4.98 5.59 0.53", "Ga 33 (4 O) 2.83 20.1 22.3 22.3 23.3 0.36", "O 150 (InGa2Zn) 2.86 2.40 1.61 1.56 1.74 0.57", "O 163 (InGaZn) 3.16 4.22 4.19 -3.91 4.35 0.98", "O 124 (Ga2Zn) 3.19 4.71 4.79 4.53 4.92 0.38", "Zn 67 (4 O) 3.25 26.0 25.7 26.2 25.9 0.33", "O 102 (InGa2) 3.41 -4.75 -3.92 -3.81 -3.99 0.29", "O 167 (InGaZn2) 3.47 2.32 2.15 2.01 2.36 0.14", "O 155 (InGaZn) 3.49 5.23 5.35 5.00 5.52 0.16", "In 9 (5 O) 3.52 288 270 267 284 0.53", "O 88 (InGa2, was InGa3) 3.52 4.51 5.04 4.80 5.20 0.16", "Ga 35 (4 O) 3.57 -9.9 14.6 14.6 15.1 0.94", "O 95 (InGa2) 3.64 5.58 5.30 4.96 5.53 0.46", "O 109 (InGa2) 3.64 3.44 3.49 3.26 3.67 0.94", "In 12 (5 O) 3.95 -300 -312 -309 -331 0.17"]}, "run_times": ["r²SCAN ground state, with core levels and field gradients, in VASP, 2 runs (171 to 172 atoms): 777 to 829 s each on 16 vCPUs (Intel Xeon).", "LAK ground state, with core levels and field gradients, in VASP (172 atoms): 635 s on 16 vCPUs (AMD EPYC).", "HSE06 ground state, with core levels and field gradients, in VASP (172 atoms): 3,686 s on 16 vCPUs (AMD EPYC)."]}